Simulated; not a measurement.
{"formula": "Sr2YPdO6", "space_group": "P2_1/c", "property": "magnetic ground state among collinear orders", "method": {"name": "r²SCAN", "program": "dft", "known_error": "On oxides and halides that come out as metals without a U in our tests, it told rightly whether a magnet has a net moment or is an antiferromagnet in 25 of 44, and gave moments to 32 of 38 that have no magnetic order. Its competing phases and elements may have used one too. Put on one zero, their energies agreed within 0.13 meV per atom in nine of ten, but about one magnetic run in fifty ended in another state."}, "notes": ["The moments are spins alone, and a site's is that within a sphere whose radius is about 0.4 of its atom's shortest bond.", "A label such as O1 counts that element's sites, in the structure's order.", "Without a U, r²SCAN can turn an insulating oxide or halide with moments into a metal.", "r²SCAN can give a metal moments that are too large, or that the real one lacks, and can choose the wrong order."], "caution": "Some of these results are doubtful; see the notes after them.", "values": {"magnetic_order": "ferromagnetic", "kind_of_order_is_decided_in_this_method": true, "net_moment_μB_per_formula_unit": 1.0, "magnetisation_T": 0.085, "site_moments_μB": {"Pd": 0.32, "O1": 0.1, "O2": 0.1, "O3": 0.1}, "spin_polarisation_at_fermi_level_percent": -99, "whole_band_gap_of_the_insulating_spin_eV": 2.3, "list_of_orders": [{"order": "parallel spins", "energy_meV_per_magnetic_atom": 0}, {"order": "spins opposed in 1/6 of the Pd–Pd pairs at 5.77 Å and 1/3 at 5.80 Å", "energy_meV_per_magnetic_atom": 13.2}, {"order": "spins opposed in 1/3 of the Pd–Pd pairs at 5.77 Å and 1/3 at 5.80 Å", "energy_meV_per_magnetic_atom": 21}, {"order": "spins opposed in 1/3 of the Pd–Pd pairs at 5.77 Å and 2/3 at 5.80 Å", "energy_meV_per_magnetic_atom": 25}, {"order": "spins opposed in all of the Pd–Pd pairs at 5.77 Å and none at 5.80 Å", "energy_meV_per_magnetic_atom": 28}]}, "structure": {"cell": {"a": 5.773, "b": 5.802, "c": 9.964, "beta": 124.94}, "sites": [["Sr", "4e", 0.2588, 0.0345, 0.751], ["Y", "2a", 0, 0, 0], ["Pd", "2d", 0.5, 0, 0.5], ["O", "4e", 0.1941, 0.0158, 0.2647], ["O", "4e", 0.2668, 0.7018, 0.0373], ["O", "4e", 0.3399, 0.2278, 0.0381]], "relaxed_in": "r²SCAN", "starting_structure": "a calculated one from the Alexandria database"}, "ground_state": {"method": "r²SCAN", "program": "dft", "energy_above_hull_meV_per_atom": 56}, "notes_on_the_results": {"notes": ["By their coarse meshes of k-points, the list's energies can be several meV off.", "The polarisation is averaged over about 0.1 eV, and is negative since it favours the minority spin.", "This is the lowest state found from ten collinear starts. The list's distances and energies, per Pd, are from rougher runs with fewer k-points, on the structure relaxed from parallel spins. With the full k-points, and relaxed only where that promised a gain, the best other state of short period lies 24 meV per Pd higher. An order that turns over less often, as with two layers up and two down, lies closer to parallel spins, at +13.3 meV per Pd with the full k-points, but isn't counted as the best other state. At least one more order whose period is longer than the shortest in its direction lies closer too, and isn't counted either. The list leaves out further states, from +26 up.", "It is a half-metal, with its gap in the majority spin."]}}